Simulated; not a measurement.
{"formula": "Sc4Rh2Cu", "space_group": "R-3m", "property": "orbital make-up of the electronic states", "method": {"name": "r²SCAN, with Löwdin's projections of the states", "program": "our DFT code", "known_error": "In our tests on 61 crystals, our DFT code and VASP agreed within 0.05 eV on a centre and 1 point on a share nine times in ten, but another choice of orbitals often changes a share by 10 to 60% of itself, and typically moves a centre by 0.1 eV, or by 0.3 for an early metal's d and 0.7 for a metal's p."}, "notes": ["Our DFT code projects the states on free atoms' orbitals, made orthogonal by Löwdin's method, and our own script averages over energy, so counts and shares are approximate.", "A shell's centre is the mean energy of the middle 80% of its filled states, over all its element's atoms, and its marks are the means around their 10% and 90% points. Its count includes its share of the bonds, so a formally empty shell has one too.", "Energies are from the Fermi level, and states are counted down to −12 eV, or −17 for Sc 3d. A shell may have gaps between its marks, so its centre is a mean and needn't be a level. Weight in a distant band can pull a mark far out, and the centre too.", "Densities of states are of both spins, and are converged to about 5%, except beside narrow peaks and in dips. Those at the Fermi level are averaged over about 0.1 eV, so beside a steep edge they take in its tail.", "The rest of the states lies in shells that aren't named, such as most elements' outer s, or in no orbital, as between the atoms. Most metals' empty p shells aren't projected on, so their neighbours' counts and shares take in part of that weight.", "The d shell of Sc is wide enough to take in part of the neighbours' states, so its weight in the filled states and at the Fermi level can be too high."], "values": {"filled_shells": {"Sc 3d": {"electrons_per_atom": 1.8, "centre_eV": -2.07, "lower_mark_eV": -3.9, "upper_mark_eV": -0.3}, "Rh 4d": {"electrons_per_atom": 8.5, "centre_eV": -2.89, "lower_mark_eV": -3.8, "upper_mark_eV": -2.2}, "Cu 3d": {"electrons_per_atom": 9.7, "centre_eV": -3.51, "lower_mark_eV": -4.0, "upper_mark_eV": -2.5}}, "states_at_the_fermi_level_per_eV_per_atom": 0.62, "mean_states_per_eV_per_atom_in_ranges_from_the_fermi_level": {"−1.5 to 0 eV": 0.48, "−0.3 to 0 eV": 0.58, "0 to 0.3 eV": 0.67, "0 to 1.5 eV": 0.98}, "shares_at_the_fermi_level_percent": {"Sc 3d": 61, "Rh 4d": 7, "Cu 3d": 2, "the rest": 30}, "states_at_the_fermi_level_per_eV_per_atom_of_its_element": {"Sc 3d": 0.66, "Rh 4d": 0.14, "Cu 3d": 0.094}}, "structure": {"cell": {"a": 4.529, "c": 22.046}, "sites": [["Sc", "6c", 0, 0, 0.1276], ["Sc", "6c", 0, 0, 0.3785], ["Rh", "6c", 0, 0, 0.253], ["Cu", "3a", 0, 0, 0]], "relaxed_in": "r²SCAN", "starting_structure": "a calculated one from the Alexandria database"}, "ground_state": {"method": "r²SCAN", "program": "our DFT code", "energy_above_hull_meV_per_atom": 42, "magnetic_order": "none"}, "notes_on_the_results": {"notes": ["Within 1.5 eV of the Fermi level the density of states, per eV and atom and averaged over about 0.1 eV, is highest (1.50) at +1.40 eV. Within 1.5 eV of the Fermi level it is lowest (0.24) at −0.85 eV."]}, "run_times": {"this_property": ["Our DFT code, r²SCAN single point with density of states (7 atoms, 9×9×9 k-mesh, 17×17×17 k-mesh for the density of states): 22 s on 16 vCPUs (AMD EPYC)."]}}